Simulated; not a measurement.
{"material": "amorphous La₀.₈Ga₀.₂O₁.₅ on GaN", "family": "amorphous insulators on GaN and silicon carbide", "design": {"channel": "GaN", "host": "La", "guest": "Ga", "share": 0.2, "nitrogen": 0}, "what": "one periodic stack of amorphous La₀.₈Ga₀.₂O₁.₅ and GaN(0001), with two interfaces", "formula": "Ga128La32H18N120O69", "method": "Quenched from the melt with the learned potential PET-MAD, and partly relaxed in r²SCAN with the channel's inner planes held. The barriers use this stack's line-up, HSE06 edges for the channel, and dielectric-dependent PBE0 edges for the vibrating glass. The channel is two mirrored halves, whose backs are capped with hydrogen and face each other across a gap.", "check_against_measurements": {"summary": "Barriers for holes were compared with 18 photoemission values from three groups, mostly of simple oxides on GaN. A change of insulator within one group's values was 0.63 eV off, against 1.03 eV for predicting no change, but among the metal oxides alone it was hardly better than predicting no change. Barriers for electrons failed the same check (1.6 eV off, no better than no change), and oxynitrides, the interface's own dipole and the other properties are unchecked.", "properties": {"barrier for holes": {"bar": "missed, with an error in a change of 0.63 eV, where 0.5 was allowed and predicting no change gives 1.03", "least_change_taken_as_resolved": "0.65 eV"}}, "failed": {"barrier for electrons": "an error in a change of 1.63 eV, against a bar of 0.50 and 1.60 for predicting no change"}}, "known_limit": "Against 12 measured cases on GaN and SiC, ten of this method's conduction edges were within about 0.8 eV, as often high as low. MgO's was about 3 eV too low, and that of an oxide of Al and Ti 1.5 eV too high. So a change in the barrier for electrons between insulators was no better than predicting none.", "caveats": ["By our own rule, a cell is partly crystallised if its cations' strongest Bragg peak is over half a perfect crystal's. Glassy ones have 0.15 to 0.4 of it, and some lie between.", "The hybrid's gaps of these glasses can miss those of real films by about 2 eV either way. Silica's is 9.9 eV against a measured 8.9 (Afanas'ev and Stesmans, 2000), and MgO's barriers on GaN are 2.3 eV for holes and 0.1 for electrons, against a measured 1.2 and 2.8 (Supardan and colleagues, 2019)."], "against_photoemission": "This very pair wasn't compared. In the check's La₂O₃ on GaN, the barrier for holes is 0.97 eV below one group's measured value. This design may miss by another amount.", "quench_ps": 13.8, "partly_crystallised": false, "strongest_bragg_peak_of_the_cations": 0.269, "barriers_ev": {"electrons": 1.348, "holes": 0.668}, "r2scan_gap_at_one_k_point_ev": 2.034, "largest_force_left_ev_angstrom": 0.512, "structure_from_learned_potential": {"lattice_angstrom": [[9.567, 5.524, 0.0], [-9.567, 5.524, 0.0], [0.0, 0.0, 47.438]], "sites_fractional": [["Ga", 0.0014, 0.5008, 0.5938], ["Ga", 0.1642, 0.8339, 0.5893], ["Ga", 0.9895, 0.9948, 0.5917], ["Ga", 0.1637, 0.3298, 0.593], ["Ga", 0.3314, 0.6708, 0.591], ["Ga", 0.3325, 0.1649, 0.5935], ["Ga", 0.4916, 0.5024, 0.5944], ["Ga", 0.6618, 0.833, 0.5806], ["Ga", 0.5116, 0.0031, 0.5918], ["Ga", 0.6675, 0.3414, 0.5932], ["Ga", 0.8286, 0.6703, 0.5926], ["Ga", 0.8325, 0.17, 0.582], ["N", 0.1632, 0.6653, 0.5774], ["N", 0.3405, 0.0022, 0.579], ["N", 0.1626, 0.1614, 0.5791], ["N", 0.3276, 0.4996, 0.5785], ["N", 0.497, 0.835, 0.5755], ["N", 0.4975, 0.337, 0.5798], ["N", 0.6605, 0.6643, 0.5778], ["N", 0.8292, 0.0015, 0.5753], ["N", 0.6676, 0.1749, 0.5771], ["N", 0.8349, 0.505, 0.5793], ["N", 0.9943, 0.8334, 0.5773], ["N", 0.001, 0.3354, 0.5777], ["Ga", 0.1658, 0.666, 0.5367], ["Ga", 0.3342, 0.0009, 0.5373], ["Ga", 0.167, 0.1663, 0.5376], ["Ga", 0.3332, 0.4999, 0.5374], ["Ga", 0.4964, 0.8333, 0.5347], ["Ga", 0.4993, 0.3337, 0.5379], ["Ga", 0.6659, 0.6624, 0.5358], ["Ga", 0.8355, 0.0007, 0.5338], ["Ga", 0.6641, 0.1679, 0.5356], ["Ga", 0.8342, 0.5005, 0.5377], ["Ga", 0.999, 0.8329, 0.5366], ["Ga", 0.0037, 0.3372, 0.5359], ["N", 0.0, 0.5, 0.5232], ["N", 0.1667, 0.8333, 0.5232], ["N", 0.0, 0.0, 0.5232], ["N", 0.1667, 0.3333, 0.5232], ["N", 0.3333, 0.6667, 0.5232], ["N", 0.3333, 0.1667, 0.5232], ["N", 0.5, 0.5, 0.5232], ["N", 0.6667, 0.8333, 0.5232], ["N", 0.5, 0.0, 0.5232], ["N", 0.6667, 0.3333, 0.5232], ["N", 0.8333, 0.6667, 0.5232], ["N", 0.8333, 0.1667, 0.5232], ["Ga", 0.0, 0.5, 0.482], ["Ga", 0.1667, 0.8333, 0.482], ["Ga", 0.0, 0.0, 0.482], ["Ga", 0.1667, 0.3333, 0.482], ["Ga", 0.3333, 0.6667, 0.482], ["Ga", 0.3333, 0.1667, 0.482], ["Ga", 0.5, 0.5, 0.482], ["Ga", 0.6667, 0.8333, 0.482], ["Ga", 0.5, 0.0, 0.482], ["Ga", 0.6667, 0.3333, 0.482], ["Ga", 0.8333, 0.6667, 0.482], ["Ga", 0.8333, 0.1667, 0.482], ["N", 0.1667, 0.6667, 0.4685], ["N", 0.3333, 1.0, 0.4685], ["N", 0.1667, 0.1667, 0.4685], ["N", 0.3333, 0.5, 0.4685], ["N", 0.5, 0.8333, 0.4685], ["N", 0.5, 0.3333, 0.4685], ["N", 0.6667, 0.6667, 0.4685], ["N", 0.8333, 1.0, 0.4685], ["N", 0.6667, 0.1667, 0.4685], ["N", 0.8333, 0.5, 0.4685], ["N", 0.0, 0.8333, 0.4685], ["N", 1.0, 0.3333, 0.4685], ["Ga", 0.1667, 0.6667, 0.4272], ["Ga", 0.3333, 1.0, 0.4272], ["Ga", 0.1667, 0.1667, 0.4272], ["Ga", 0.3333, 0.5, 0.4272], ["Ga", 0.5, 0.8333, 0.4272], ["Ga", 0.5, 0.3333, 0.4272], ["Ga", 0.6667, 0.6667, 0.4272], ["Ga", 0.8333, 1.0, 0.4272], ["Ga", 0.6667, 0.1667, 0.4272], ["Ga", 0.8333, 0.5, 0.4272], ["Ga", 0.0, 0.8333, 0.4272], ["Ga", 1.0, 0.3333, 0.4272], ["N", 0.0, 0.5, 0.4137], ["N", 0.1667, 0.8333, 0.4137], ["N", 0.0, 0.0, 0.4137], ["N", 0.1667, 0.3333, 0.4137], ["N", 0.3333, 0.6667, 0.4137], ["N", 0.3333, 0.1667, 0.4137], ["N", 0.5, 0.5, 0.4137], ["N", 0.6667, 0.8333, 0.4137], ["N", 0.5, 0.0, 0.4137], ["N", 0.6667, 0.3333, 0.4137], ["N", 0.8333, 0.6667, 0.4137], ["N", 0.8333, 0.1667, 0.4137], ["Ga", 0.0, 0.5, 0.3725], ["Ga", 0.1667, 0.8333, 0.3725], ["Ga", 0.0, 0.0, 0.3725], ["Ga", 0.1667, 0.3333, 0.3725], ["Ga", 0.3333, 0.6667, 0.3725], ["Ga", 0.3333, 0.1667, 0.3725], ["Ga", 0.5, 0.5, 0.3725], ["Ga", 0.6667, 0.8333, 0.3725], ["Ga", 0.5, 0.0, 0.3725], ["Ga", 0.6667, 0.3333, 0.3725], ["Ga", 0.8333, 0.6667, 0.3725], ["Ga", 0.8333, 0.1667, 0.3725], ["N", 0.1667, 0.6667, 0.359], ["N", 0.3333, 1.0, 0.359], ["N", 0.1667, 0.1667, 0.359], ["N", 0.3333, 0.5, 0.359], ["N", 0.5, 0.8333, 0.359], ["N", 0.5, 0.3333, 0.359], ["N", 0.6667, 0.6667, 0.359], ["N", 0.8333, 1.0, 0.359], ["N", 0.6667, 0.1667, 0.359], ["N", 0.8333, 0.5, 0.359], ["N", 0.0, 0.8333, 0.359], ["N", 1.0, 0.3333, 0.359], ["H", 0.3333, 1.0, 0.3375], ["H", 0.1667, 0.1667, 0.3375], ["H", 0.3333, 0.5, 0.3375], ["H", 0.5, 0.8333, 0.3375], ["H", 0.6667, 0.6667, 0.3375], ["H", 0.6667, 0.1667, 0.3375], ["H", 0.8333, 0.5, 0.3375], ["H", 0.0, 0.8333, 0.3375], ["H", 1.0, 0.3333, 0.3375], ["Ga", 0.9993, 0.5003, 0.0007], ["Ga", 0.1681, 0.8303, 0.0016], ["Ga", 0.9986, 0.993, 0.9985], ["Ga", 0.1732, 0.3257, 0.0007], ["Ga", 0.3276, 0.6582, 0.0004], ["Ga", 0.3341, 0.1637, 0.0008], ["Ga", 0.5, 0.4995, 0.0107], ["Ga", 0.6606, 0.8277, 0.0], ["Ga", 0.5023, 0.9947, 0.0], ["Ga", 0.6718, 0.3274, 0.9992], ["Ga", 0.8322, 0.6609, 0.9983], ["Ga", 0.842, 0.1661, 0.9973], ["N", 0.1657, 0.6641, 0.0146], ["N", 0.3373, 0.9989, 0.0138], ["N", 0.1653, 0.1568, 0.014], ["N", 0.3317, 0.4953, 0.0156], ["N", 0.4947, 0.8267, 0.0138], ["N", 0.5028, 0.3313, 0.0133], ["N", 0.6697, 0.6657, 0.0144], ["N", 0.8321, 0.9955, 0.0122], ["N", 0.671, 0.1612, 0.0124], ["N", 0.8306, 0.4962, 0.0137], ["N", 0.9974, 0.8268, 0.0128], ["N", 0.0064, 0.3332, 0.0125], ["Ga", 0.1663, 0.6663, 0.0552], ["Ga", 0.3341, 0.9994, 0.0549], ["Ga", 0.1659, 0.1648, 0.0549], ["Ga", 0.3304, 0.4997, 0.0566], ["Ga", 0.4992, 0.8327, 0.0548], ["Ga", 0.5006, 0.3302, 0.0558], ["Ga", 0.6705, 0.6698, 0.056], ["Ga", 0.8338, 0.0004, 0.0539], ["Ga", 0.6678, 0.1656, 0.0541], ["Ga", 0.8331, 0.5, 0.0546], ["Ga", 0.9996, 0.8328, 0.0543], ["Ga", 0.0002, 0.3331, 0.0542], ["N", 0.0, 0.5, 0.0682], ["N", 0.1667, 0.8333, 0.0682], ["N", 0.0, 0.0, 0.0682], ["N", 0.1667, 0.3333, 0.0682], ["N", 0.3333, 0.6667, 0.0682], ["N", 0.3333, 0.1667, 0.0682], ["N", 0.5, 0.5, 0.0682], ["N", 0.6667, 0.8333, 0.0682], ["N", 0.5, 0.0, 0.0682], ["N", 0.6667, 0.3333, 0.0682], ["N", 0.8333, 0.6667, 0.0682], ["N", 0.8333, 0.1667, 0.0682], ["Ga", 0.0, 0.5, 0.1095], ["Ga", 0.1667, 0.8333, 0.1095], ["Ga", 0.0, 0.0, 0.1095], ["Ga", 0.1667, 0.3333, 0.1095], ["Ga", 0.3333, 0.6667, 0.1095], ["Ga", 0.3333, 0.1667, 0.1095], ["Ga", 0.5, 0.5, 0.1095], ["Ga", 0.6667, 0.8333, 0.1095], ["Ga", 0.5, 0.0, 0.1095], ["Ga", 0.6667, 0.3333, 0.1095], ["Ga", 0.8333, 0.6667, 0.1095], ["Ga", 0.8333, 0.1667, 0.1095], ["N", 0.1667, 0.6667, 0.123], ["N", 0.3333, 1.0, 0.123], ["N", 0.1667, 0.1667, 0.123], ["N", 0.3333, 0.5, 0.123], ["N", 0.5, 0.8333, 0.123], ["N", 0.5, 0.3333, 0.123], ["N", 0.6667, 0.6667, 0.123], ["N", 0.8333, 1.0, 0.123], ["N", 0.6667, 0.1667, 0.123], ["N", 0.8333, 0.5, 0.123], ["N", 0.0, 0.8333, 0.123], ["N", 1.0, 0.3333, 0.123], ["Ga", 0.1667, 0.6667, 0.1642], ["Ga", 0.3333, 1.0, 0.1642], ["Ga", 0.1667, 0.1667, 0.1642], ["Ga", 0.3333, 0.5, 0.1642], ["Ga", 0.5, 0.8333, 0.1642], ["Ga", 0.5, 0.3333, 0.1642], ["Ga", 0.6667, 0.6667, 0.1642], ["Ga", 0.8333, 1.0, 0.1642], ["Ga", 0.6667, 0.1667, 0.1642], ["Ga", 0.8333, 0.5, 0.1642], ["Ga", 0.0, 0.8333, 0.1642], ["Ga", 1.0, 0.3333, 0.1642], ["N", 0.0, 0.5, 0.1777], ["N", 0.1667, 0.8333, 0.1777], ["N", 0.0, 0.0, 0.1777], ["N", 0.1667, 0.3333, 0.1777], ["N", 0.3333, 0.6667, 0.1777], ["N", 0.3333, 0.1667, 0.1777], ["N", 0.5, 0.5, 0.1777], ["N", 0.6667, 0.8333, 0.1777], ["N", 0.5, 0.0, 0.1777], ["N", 0.6667, 0.3333, 0.1777], ["N", 0.8333, 0.6667, 0.1777], ["N", 0.8333, 0.1667, 0.1777], ["Ga", 0.0, 0.5, 0.219], ["Ga", 0.1667, 0.8333, 0.219], ["Ga", 0.0, 0.0, 0.219], ["Ga", 0.1667, 0.3333, 0.219], ["Ga", 0.3333, 0.6667, 0.219], ["Ga", 0.3333, 0.1667, 0.219], ["Ga", 0.5, 0.5, 0.219], ["Ga", 0.6667, 0.8333, 0.219], ["Ga", 0.5, 0.0, 0.219], ["Ga", 0.6667, 0.3333, 0.219], ["Ga", 0.8333, 0.6667, 0.219], ["Ga", 0.8333, 0.1667, 0.219], ["N", 0.1667, 0.6667, 0.2325], ["N", 0.3333, 1.0, 0.2325], ["N", 0.1667, 0.1667, 0.2325], ["N", 0.3333, 0.5, 0.2325], ["N", 0.5, 0.8333, 0.2325], ["N", 0.5, 0.3333, 0.2325], ["N", 0.6667, 0.6667, 0.2325], ["N", 0.8333, 1.0, 0.2325], ["N", 0.6667, 0.1667, 0.2325], ["N", 0.8333, 0.5, 0.2325], ["N", 0.0, 0.8333, 0.2325], ["N", 1.0, 0.3333, 0.2325], ["H", 0.3333, 1.0, 0.254], ["H", 0.1667, 0.1667, 0.254], ["H", 0.3333, 0.5, 0.254], ["H", 0.5, 0.8333, 0.254], ["H", 0.6667, 0.6667, 0.254], ["H", 0.6667, 0.1667, 0.254], ["H", 0.8333, 0.5, 0.254], ["H", 0.0, 0.8333, 0.254], ["H", 1.0, 0.3333, 0.254], ["O", 0.6477, 0.523, 0.8062], ["O", 0.6432, 0.9377, 0.8228], ["La", 0.434, 0.4672, 0.8768], ["Ga", 0.8686, 0.4779, 0.7152], ["La", 0.0619, 0.8233, 0.7229], ["La", 0.2783, 0.5266, 0.6579], ["O", 0.8714, 0.7034, 0.8977], ["O", 0.88, 0.3544, 0.8997], ["La", 0.0935, 0.4081, 0.9394], ["Ga", 0.303, 0.0196, 0.7665], ["La", 0.2852, 0.2976, 0.7325], ["O", 0.9939, 0.8023, 0.7874], ["O", 0.623, 0.2569, 0.82], ["O", 0.8021, 0.2359, 0.7807], ["O", 0.3284, 0.1571, 0.6328], ["O", 0.1555, 0.0432, 0.7518], ["O", 0.8071, 0.6505, 0.9591], ["O", 0.0084, 0.4923, 0.6324], ["O", 0.543, 0.6717, 0.8469], ["La", 0.5902, 0.0511, 0.7925], ["La", 0.014, 0.2675, 0.7955], ["O", 0.3396, 0.408, 0.7779], ["O", 0.5115, 0.3782, 0.7103], ["Ga", 0.3829, 0.6654, 0.8349], ["Ga", 0.107, 0.4814, 0.7452], ["La", 0.6987, 0.816, 0.6535], ["O", 0.4812, 0.5186, 0.6331], ["O", 0.207, 0.3124, 0.963], ["O", 0.808, 0.3043, 0.7005], ["O", 0.8693, 0.1869, 0.9587], ["O", 0.5792, 0.3864, 0.9009], ["O", 0.9872, 0.0009, 0.8956], ["La", 0.082, 0.4665, 0.8683], ["La", 0.6991, 0.1717, 0.9296], ["La", 0.8001, 0.8467, 0.9309], ["O", 0.864, 0.8562, 0.723], ["O", 0.806, 0.6813, 0.631], ["O", 0.1451, 0.1405, 0.8068], ["La", 0.8423, 0.054, 0.7297], ["Ga", 0.0344, 0.9857, 0.7842], ["O", 0.85, 0.6138, 0.6957], ["O", 0.6628, 0.32, 0.9606], ["O", 0.2959, 0.6116, 0.9633], ["O", 0.5146, 0.601, 0.9166], ["O", 0.2967, 0.7558, 0.851], ["La", 0.5868, 0.2114, 0.7251], ["La", 0.5828, 0.4623, 0.9439], ["O", 0.1737, 0.6089, 0.9097], ["O", 0.2635, 0.4697, 0.8421], ["La", 0.753, 0.0181, 0.8643], ["O", 0.6105, 0.1274, 0.8771], ["O", 0.7526, 0.4534, 0.7452], ["O", 0.7849, 0.0204, 0.6783], ["La", 0.6712, 0.6241, 0.7255], ["La", 0.809, 0.4472, 0.7931], ["O", 0.3063, 0.7437, 0.6828], ["La", 0.7501, 0.1986, 0.6562], ["O", 0.1503, 0.3167, 0.6312], ["O", 0.3546, 0.1633, 0.9617], ["O", 0.2567, 0.3061, 0.6842], ["La", 0.4373, 0.7949, 0.7215], ["La", 0.0238, 0.6821, 0.9305], ["La", 0.3535, 0.9276, 0.6543], ["O", 0.9455, 0.522, 0.838], ["La", 0.4397, 0.7539, 0.9301], ["O", 0.8644, 0.8891, 0.8449], ["O", 0.2982, 0.5613, 0.7384], ["O", 0.0557, 0.5767, 0.7209], ["La", 0.436, 0.3054, 0.8074], ["La", 0.7123, 0.7646, 0.8082], ["O", 0.8843, 0.0119, 0.7786], ["O", 0.3071, 0.903, 0.7398], ["O", 0.5637, 0.695, 0.6907], ["O", 0.4937, 0.9842, 0.9595], ["La", 0.5019, 0.3488, 0.6605], ["O", 0.9594, 0.2223, 0.8455], ["O", 0.6232, 0.7901, 0.9628], ["O", 0.671, 0.9432, 0.9105], ["O", 0.0595, 0.5087, 0.7813], ["O", 0.5757, 0.007, 0.6283], ["O", 0.1248, 0.8987, 0.8548], ["O", 0.4439, 0.2035, 0.763], ["La", 0.1722, 0.1391, 0.9297], ["O", 0.5293, 0.1421, 0.6785], ["O", 0.3622, 0.6999, 0.7973], ["O", 0.132, 0.9175, 0.6808], ["O", 0.2954, 0.9972, 0.9117], ["Ga", 0.9547, 0.8414, 0.8718], ["O", 0.6725, 0.3366, 0.6318], ["La", 0.9783, 0.6639, 0.6536], ["La", 0.1208, 0.1454, 0.8554], ["Ga", 0.3945, 0.5909, 0.7731], ["O", 0.9905, 0.5154, 0.9623], ["O", 0.575, 0.7069, 0.7605], ["La", 0.1445, 0.7371, 0.8126], ["O", 0.9255, 0.9805, 0.6281], ["O", 0.1863, 0.844, 0.9626], ["O", 0.0567, 0.2907, 0.7426], ["O", 0.3303, 0.9778, 0.8027], ["O", 0.3663, 0.2291, 0.8552], ["O", 0.1949, 0.3213, 0.8972], ["O", 0.1525, 0.8374, 0.6273], ["Ga", 0.3418, 0.9991, 0.9488], ["La", 0.718, 0.3623, 0.8665], ["O", 0.6195, 0.0153, 0.7399], ["La", 0.1184, 0.1086, 0.6564], ["La", 0.3655, 0.0058, 0.8649], ["O", 0.357, 0.7088, 0.6283], ["O", 0.9971, 0.9838, 0.9595]]}, "structure_after_r2scan": {"lattice_angstrom": [[9.567, 5.524, 0.0], [-9.567, 5.524, 0.0], [0.0, 0.0, 47.438]], "sites_fractional": [["Ga", 0.9936, 0.4923, 0.592], ["Ga", 0.1625, 0.8328, 0.5914], ["Ga", 0.9965, 0.9985, 0.5921], ["Ga", 0.1688, 0.3373, 0.5934], ["Ga", 0.3279, 0.6707, 0.5921], ["Ga", 0.3321, 0.1684, 0.5938], ["Ga", 0.4947, 0.5047, 0.5942], ["Ga", 0.6614, 0.8332, 0.5834], ["Ga", 0.5099, 0.005, 0.5922], ["Ga", 0.6659, 0.3423, 0.5927], ["Ga", 0.8324, 0.6725, 0.5936], ["Ga", 0.832, 0.1689, 0.5829], ["N", 0.1584, 0.6633, 0.5779], ["N", 0.3372, 0.0016, 0.5796], ["N", 0.1646, 0.1668, 0.579], ["N", 0.3319, 0.5051, 0.5783], ["N", 0.497, 0.8355, 0.5766], ["N", 0.4967, 0.3378, 0.5791], ["N", 0.6647, 0.6673, 0.5783], ["N", 0.8299, 0.0004, 0.5763], ["N", 0.6681, 0.1758, 0.5768], ["N", 0.8325, 0.5059, 0.5784], ["N", 0.9968, 0.8354, 0.5776], ["N", 0.002, 0.3324, 0.5769], ["Ga", 0.1653, 0.6662, 0.5372], ["Ga", 0.3335, 0.0007, 0.5379], ["Ga", 0.1673, 0.1673, 0.5379], ["Ga", 0.3336, 0.5007, 0.5376], ["Ga", 0.4973, 0.8332, 0.5358], ["Ga", 0.4989, 0.3338, 0.538], ["Ga", 0.6664, 0.6636, 0.5366], ["Ga", 0.8349, 0.9999, 0.5348], ["Ga", 0.6646, 0.1682, 0.5358], ["Ga", 0.8335, 0.5011, 0.5376], ["Ga", 0.9995, 0.833, 0.5371], ["Ga", 0.0035, 0.3361, 0.5359], ["N", 0.0, 0.5, 0.5232], ["N", 0.1667, 0.8333, 0.5232], ["N", 0.0, 0.0, 0.5232], ["N", 0.1667, 0.3333, 0.5232], ["N", 0.3333, 0.6667, 0.5232], ["N", 0.3333, 0.1667, 0.5232], ["N", 0.5, 0.5, 0.5232], ["N", 0.6667, 0.8333, 0.5232], ["N", 0.5, 0.0, 0.5232], ["N", 0.6667, 0.3333, 0.5232], ["N", 0.8333, 0.6667, 0.5232], ["N", 0.8333, 0.1667, 0.5232], ["Ga", 0.0, 0.5, 0.482], ["Ga", 0.1667, 0.8333, 0.482], ["Ga", 0.0, 0.0, 0.482], ["Ga", 0.1667, 0.3333, 0.482], ["Ga", 0.3333, 0.6667, 0.482], ["Ga", 0.3333, 0.1667, 0.482], ["Ga", 0.5, 0.5, 0.482], ["Ga", 0.6667, 0.8333, 0.482], ["Ga", 0.5, 0.0, 0.482], ["Ga", 0.6667, 0.3333, 0.482], ["Ga", 0.8333, 0.6667, 0.482], ["Ga", 0.8333, 0.1667, 0.482], ["N", 0.1667, 0.6667, 0.4685], ["N", 0.3333, 1.0, 0.4685], ["N", 0.1667, 0.1667, 0.4685], ["N", 0.3333, 0.5, 0.4685], ["N", 0.5, 0.8333, 0.4685], ["N", 0.5, 0.3333, 0.4685], ["N", 0.6667, 0.6667, 0.4685], ["N", 0.8333, 1.0, 0.4685], ["N", 0.6667, 0.1667, 0.4685], ["N", 0.8333, 0.5, 0.4685], ["N", 0.0, 0.8333, 0.4685], ["N", 1.0, 0.3333, 0.4685], ["Ga", 0.1667, 0.6667, 0.4272], ["Ga", 0.3333, 1.0, 0.4272], ["Ga", 0.1667, 0.1667, 0.4272], ["Ga", 0.3333, 0.5, 0.4272], ["Ga", 0.5, 0.8333, 0.4272], ["Ga", 0.5, 0.3333, 0.4272], ["Ga", 0.6667, 0.6667, 0.4272], ["Ga", 0.8333, 1.0, 0.4272], ["Ga", 0.6667, 0.1667, 0.4272], ["Ga", 0.8333, 0.5, 0.4272], ["Ga", 0.0, 0.8333, 0.4272], ["Ga", 1.0, 0.3333, 0.4272], ["N", 0.0, 0.5, 0.4137], ["N", 0.1667, 0.8333, 0.4137], ["N", 0.0, 0.0, 0.4137], ["N", 0.1667, 0.3333, 0.4137], ["N", 0.3333, 0.6667, 0.4137], ["N", 0.3333, 0.1667, 0.4137], ["N", 0.5, 0.5, 0.4137], ["N", 0.6667, 0.8333, 0.4137], ["N", 0.5, 0.0, 0.4137], ["N", 0.6667, 0.3333, 0.4137], ["N", 0.8333, 0.6667, 0.4137], ["N", 0.8333, 0.1667, 0.4137], ["Ga", 0.0, 0.5, 0.3725], ["Ga", 0.1667, 0.8333, 0.3725], ["Ga", 0.0, 0.0, 0.3725], ["Ga", 0.1667, 0.3333, 0.3725], ["Ga", 0.3333, 0.6667, 0.3725], ["Ga", 0.3333, 0.1667, 0.3725], ["Ga", 0.5, 0.5, 0.3725], ["Ga", 0.6667, 0.8333, 0.3725], ["Ga", 0.5, 0.0, 0.3725], ["Ga", 0.6667, 0.3333, 0.3725], ["Ga", 0.8333, 0.6667, 0.3725], ["Ga", 0.8333, 0.1667, 0.3725], ["N", 0.1667, 0.6667, 0.359], ["N", 0.3333, 1.0, 0.359], ["N", 0.1667, 0.1667, 0.359], ["N", 0.3333, 0.5, 0.359], ["N", 0.5, 0.8333, 0.359], ["N", 0.5, 0.3333, 0.359], ["N", 0.6667, 0.6667, 0.359], ["N", 0.8333, 1.0, 0.359], ["N", 0.6667, 0.1667, 0.359], ["N", 0.8333, 0.5, 0.359], ["N", 0.0, 0.8333, 0.359], ["N", 1.0, 0.3333, 0.359], ["H", 0.3333, 1.0, 0.3375], ["H", 0.1667, 0.1667, 0.3375], ["H", 0.3333, 0.5, 0.3375], ["H", 0.5, 0.8333, 0.3375], ["H", 0.6667, 0.6667, 0.3375], ["H", 0.6667, 0.1667, 0.3375], ["H", 0.8333, 0.5, 0.3375], ["H", 0.0, 0.8333, 0.3375], ["H", 1.0, 0.3333, 0.3375], ["Ga", 0.0006, 0.5004, 0.0004], ["Ga", 0.1681, 0.8305, 0.9999], ["Ga", 1.0, 0.9954, 0.9982], ["Ga", 0.1734, 0.3268, 0.0004], ["Ga", 0.3299, 0.6604, 0.0001], ["Ga", 0.334, 0.1644, 0.0011], ["Ga", 0.5003, 0.5008, 0.0106], ["Ga", 0.6624, 0.8311, 0.0002], ["Ga", 0.5039, 0.9973, 0.9998], ["Ga", 0.6717, 0.3303, 0.9989], ["Ga", 0.8332, 0.6628, 0.9978], ["Ga", 0.8429, 0.1687, 0.9964], ["N", 0.1672, 0.6658, 0.0142], ["N", 0.3368, 0.9984, 0.0136], ["N", 0.1659, 0.1586, 0.0143], ["N", 0.332, 0.4965, 0.0156], ["N", 0.4958, 0.8291, 0.014], ["N", 0.503, 0.3324, 0.0137], ["N", 0.6704, 0.6673, 0.0143], ["N", 0.834, 0.9988, 0.0122], ["N", 0.6723, 0.1644, 0.0123], ["N", 0.8323, 0.4982, 0.0135], ["N", 0.999, 0.8285, 0.0125], ["N", 0.0069, 0.3337, 0.0126], ["Ga", 0.1664, 0.6669, 0.0546], ["Ga", 0.3337, 0.9988, 0.0545], ["Ga", 0.1657, 0.1649, 0.0548], ["Ga", 0.3302, 0.4997, 0.0563], ["Ga", 0.4991, 0.8331, 0.0546], ["Ga", 0.5007, 0.3304, 0.0556], ["Ga", 0.6708, 0.6701, 0.0557], ["Ga", 0.8343, 0.0013, 0.0535], ["Ga", 0.6682, 0.166, 0.0537], ["Ga", 0.8334, 0.5003, 0.0543], ["Ga", 0.0, 0.833, 0.0538], ["Ga", 0.0002, 0.333, 0.0539], ["N", 0.0, 0.5, 0.0682], ["N", 0.1667, 0.8333, 0.0682], ["N", 0.0, 0.0, 0.0682], ["N", 0.1667, 0.3333, 0.0682], ["N", 0.3333, 0.6667, 0.0682], ["N", 0.3333, 0.1667, 0.0682], ["N", 0.5, 0.5, 0.0682], ["N", 0.6667, 0.8333, 0.0682], ["N", 0.5, 0.0, 0.0682], ["N", 0.6667, 0.3333, 0.0682], ["N", 0.8333, 0.6667, 0.0682], ["N", 0.8333, 0.1667, 0.0682], ["Ga", 0.0, 0.5, 0.1095], ["Ga", 0.1667, 0.8333, 0.1095], ["Ga", 0.0, 0.0, 0.1095], ["Ga", 0.1667, 0.3333, 0.1095], ["Ga", 0.3333, 0.6667, 0.1095], ["Ga", 0.3333, 0.1667, 0.1095], ["Ga", 0.5, 0.5, 0.1095], ["Ga", 0.6667, 0.8333, 0.1095], ["Ga", 0.5, 0.0, 0.1095], ["Ga", 0.6667, 0.3333, 0.1095], ["Ga", 0.8333, 0.6667, 0.1095], ["Ga", 0.8333, 0.1667, 0.1095], ["N", 0.1667, 0.6667, 0.123], ["N", 0.3333, 1.0, 0.123], ["N", 0.1667, 0.1667, 0.123], ["N", 0.3333, 0.5, 0.123], ["N", 0.5, 0.8333, 0.123], ["N", 0.5, 0.3333, 0.123], ["N", 0.6667, 0.6667, 0.123], ["N", 0.8333, 1.0, 0.123], ["N", 0.6667, 0.1667, 0.123], ["N", 0.8333, 0.5, 0.123], ["N", 0.0, 0.8333, 0.123], ["N", 1.0, 0.3333, 0.123], ["Ga", 0.1667, 0.6667, 0.1642], ["Ga", 0.3333, 1.0, 0.1642], ["Ga", 0.1667, 0.1667, 0.1642], ["Ga", 0.3333, 0.5, 0.1642], ["Ga", 0.5, 0.8333, 0.1642], ["Ga", 0.5, 0.3333, 0.1642], ["Ga", 0.6667, 0.6667, 0.1642], ["Ga", 0.8333, 1.0, 0.1642], ["Ga", 0.6667, 0.1667, 0.1642], ["Ga", 0.8333, 0.5, 0.1642], ["Ga", 0.0, 0.8333, 0.1642], ["Ga", 1.0, 0.3333, 0.1642], ["N", 0.0, 0.5, 0.1777], ["N", 0.1667, 0.8333, 0.1777], ["N", 0.0, 0.0, 0.1777], ["N", 0.1667, 0.3333, 0.1777], ["N", 0.3333, 0.6667, 0.1777], ["N", 0.3333, 0.1667, 0.1777], ["N", 0.5, 0.5, 0.1777], ["N", 0.6667, 0.8333, 0.1777], ["N", 0.5, 0.0, 0.1777], ["N", 0.6667, 0.3333, 0.1777], ["N", 0.8333, 0.6667, 0.1777], ["N", 0.8333, 0.1667, 0.1777], ["Ga", 0.0, 0.5, 0.219], ["Ga", 0.1667, 0.8333, 0.219], ["Ga", 0.0, 0.0, 0.219], ["Ga", 0.1667, 0.3333, 0.219], ["Ga", 0.3333, 0.6667, 0.219], ["Ga", 0.3333, 0.1667, 0.219], ["Ga", 0.5, 0.5, 0.219], ["Ga", 0.6667, 0.8333, 0.219], ["Ga", 0.5, 0.0, 0.219], ["Ga", 0.6667, 0.3333, 0.219], ["Ga", 0.8333, 0.6667, 0.219], ["Ga", 0.8333, 0.1667, 0.219], ["N", 0.1667, 0.6667, 0.2325], ["N", 0.3333, 1.0, 0.2325], ["N", 0.1667, 0.1667, 0.2325], ["N", 0.3333, 0.5, 0.2325], ["N", 0.5, 0.8333, 0.2325], ["N", 0.5, 0.3333, 0.2325], ["N", 0.6667, 0.6667, 0.2325], ["N", 0.8333, 1.0, 0.2325], ["N", 0.6667, 0.1667, 0.2325], ["N", 0.8333, 0.5, 0.2325], ["N", 0.0, 0.8333, 0.2325], ["N", 1.0, 0.3333, 0.2325], ["H", 0.3333, 1.0, 0.254], ["H", 0.1667, 0.1667, 0.254], ["H", 0.3333, 0.5, 0.254], ["H", 0.5, 0.8333, 0.254], ["H", 0.6667, 0.6667, 0.254], ["H", 0.6667, 0.1667, 0.254], ["H", 0.8333, 0.5, 0.254], ["H", 0.0, 0.8333, 0.254], ["H", 1.0, 0.3333, 0.254], ["O", 0.6459, 0.5218, 0.8272], ["O", 0.6954, 0.9846, 0.8189], ["La", 0.4756, 0.5054, 0.8736], ["Ga", 0.8971, 0.5119, 0.717], ["La", 0.0949, 0.8548, 0.7177], ["La", 0.3328, 0.5594, 0.6608], ["O", 0.8876, 0.7344, 0.8976], ["O", 0.9026, 0.4112, 0.9004], ["La", 0.1152, 0.4228, 0.9373], ["Ga", 0.3072, 0.0275, 0.7684], ["La", 0.3031, 0.3045, 0.7332], ["O", 0.9928, 0.8093, 0.7918], ["O", 0.6425, 0.2638, 0.8163], ["O", 0.7989, 0.2462, 0.7718], ["O", 0.3265, 0.1666, 0.6326], ["O", 0.1607, 0.0454, 0.7528], ["O", 0.8068, 0.6542, 0.959], ["O", 0.9602, 0.4433, 0.6294], ["O", 0.5652, 0.7332, 0.8504], ["La", 0.5926, 0.0537, 0.7896], ["La", 0.9898, 0.2484, 0.7956], ["O", 0.3935, 0.4289, 0.7763], ["O", 0.5356, 0.4008, 0.7112], ["Ga", 0.3975, 0.6887, 0.8347], ["Ga", 0.1263, 0.4845, 0.7473], ["La", 0.7732, 0.8453, 0.6629], ["O", 0.4934, 0.5272, 0.6325], ["O", 0.2116, 0.3164, 0.9632], ["O", 0.8303, 0.3497, 0.6972], ["O", 0.8685, 0.193, 0.958], ["O", 0.6031, 0.413, 0.9014], ["O", 0.9832, 0.0309, 0.8962], ["La", 0.1, 0.5023, 0.8658], ["La", 0.7055, 0.1927, 0.9284], ["La", 0.802, 0.8612, 0.9306], ["O", 0.8682, 0.8759, 0.7105], ["O", 0.8276, 0.684, 0.6323], ["O", 0.1486, 0.1564, 0.8064], ["La", 0.8523, 0.072, 0.7287], ["Ga", 0.0425, 0.993, 0.7856], ["O", 0.8893, 0.6496, 0.6956], ["O", 0.6604, 0.3283, 0.9606], ["O", 0.3083, 0.6169, 0.9631], ["O", 0.5369, 0.6269, 0.9155], ["O", 0.2908, 0.765, 0.8472], ["La", 0.6194, 0.2423, 0.7256], ["La", 0.577, 0.4717, 0.9435], ["O", 0.1966, 0.6296, 0.9091], ["O", 0.2917, 0.4955, 0.8433], ["La", 0.7655, 0.0378, 0.8643], ["O", 0.6318, 0.1563, 0.877], ["O", 0.7785, 0.4951, 0.7461], ["O", 0.8514, 0.0774, 0.6765], ["La", 0.6837, 0.6411, 0.7247], ["La", 0.8246, 0.4561, 0.7928], ["O", 0.2809, 0.7885, 0.6866], ["La", 0.7587, 0.2181, 0.6551], ["O", 0.1744, 0.3496, 0.6314], ["O", 0.3521, 0.1619, 0.9625], ["O", 0.2848, 0.3479, 0.6855], ["La", 0.4215, 0.8046, 0.722], ["La", 0.0073, 0.6626, 0.9285], ["La", 0.3546, 0.966, 0.6549], ["O", 0.9611, 0.5459, 0.8349], ["La", 0.4469, 0.7701, 0.9294], ["O", 0.8846, 0.9164, 0.8445], ["O", 0.3197, 0.5703, 0.7398], ["O", 0.08, 0.59, 0.7251], ["La", 0.4513, 0.3068, 0.8083], ["La", 0.7291, 0.776, 0.8116], ["O", 0.8933, 0.0133, 0.7749], ["O", 0.2819, 0.8688, 0.7513], ["O", 0.5588, 0.7136, 0.6894], ["O", 0.498, 0.9914, 0.9598], ["La", 0.5047, 0.3536, 0.6613], ["O", 0.9749, 0.252, 0.8464], ["O", 0.6282, 0.8011, 0.9631], ["O", 0.6724, 0.9606, 0.9106], ["O", 0.0726, 0.5029, 0.7835], ["O", 0.5717, 0.0232, 0.6286], ["O", 0.1494, 0.9582, 0.8602], ["O", 0.4537, 0.2021, 0.7609], ["La", 0.1794, 0.1441, 0.9292], ["O", 0.5458, 0.1628, 0.6799], ["O", 0.3961, 0.7209, 0.7962], ["O", 0.1995, 0.0226, 0.6866], ["O", 0.3222, 0.0202, 0.9115], ["Ga", 0.9715, 0.8781, 0.8733], ["O", 0.6641, 0.3431, 0.6309], ["La", 0.9868, 0.6342, 0.6524], ["La", 0.1454, 0.1836, 0.8562], ["Ga", 0.4272, 0.606, 0.7729], ["O", 0.9968, 0.5137, 0.9623], ["O", 0.6137, 0.7165, 0.7639], ["La", 0.1645, 0.7457, 0.805], ["O", 0.9476, 0.9921, 0.6287], ["O", 0.184, 0.8416, 0.9609], ["O", 0.0741, 0.2958, 0.7436], ["O", 0.3436, 0.0043, 0.8056], ["O", 0.3889, 0.2511, 0.8551], ["O", 0.2236, 0.3388, 0.8989], ["O", 0.1439, 0.8321, 0.6294], ["Ga", 0.3433, 0.0007, 0.9487], ["La", 0.7298, 0.3911, 0.8641], ["O", 0.6158, 0.0173, 0.7361], ["La", 0.1201, 0.1549, 0.6593], ["La", 0.3782, 0.0243, 0.8637], ["O", 0.3315, 0.7081, 0.6291], ["O", 0.0014, 0.9915, 0.9596]]}, "definitions": "The barrier for holes is the channel's valence edge less the insulator's, and that for electrons is the insulator's conduction edge less the channel's. By our own rule, the glass's valence edge passes over one filled level for every 20 anions, which in oxides usually puts it 0.2 to 0.7 eV under the highest, and with nitrogen can put it further. Its conduction edge passes over up to as many empty levels that are spread over fewer than ten atoms.", "run_times": ["r²SCAN and HSE06 on the channel's crystal (4 atoms): 11 s on 16 vCPUs (Intel Xeon).", "melt, quench and vibrations of the glass with PET-MAD, 6 runs (100 atoms): 1,781 to 2,441 s each on 4 vCPUs (AMD EPYC).", "r²SCAN relaxation of the glass in the DFT code, 6 runs (100 atoms): 227 to 1,000 s each on 16 vCPUs (AMD EPYC, Intel Xeon).", "levels of the glass in the DFT code, once with HSE06 and twice with dielectric-dependent PBE0, 6 runs (100 atoms): 299 to 609 s each on 16 vCPUs (AMD EPYC).", "melt and quench of the insulator on the channel with PET-MAD, 10 runs (277 atoms): 697 to 1,964 s each on 16 vCPUs (AMD EPYC, Intel Xeon).", "r²SCAN relaxation of the stack in the DFT code, 10 runs (367 atoms): 498 to 1,715 s each on 16 vCPUs (AMD EPYC, Intel Xeon)."]}